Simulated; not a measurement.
{"formula": "Mg2Cu3", "space_group": "Cmce", "property": "plasma frequency and Fermi velocity", "method": {"name": "r²SCAN", "program": "The DFT code and BoltzTraP2 26.3.1", "known_error": "In our tests on 28 metals, its plasma frequencies missed the measured ones by 13% in the median and were mostly too high, most of all in the magnets Fe and FeSn, at 1.7 and 2.6 times the measured."}, "notes": ["BoltzTraP2 interpolated the bands from 1624 irreducible k-points. The sums over the Fermi surface are at 300 K, without spin–orbit coupling. The plasma frequency is Drude's, unscreened. All electrons are taken to have one mean free path λ, which isn't calculated. Correlations that make electrons heavier are left out."], "values": {"plasma_frequency_eV": 6.69, "rms_fermi_velocity_1e5_m_per_s": 8.58, "resistivity_times_mean_free_path_1e-16_ohm_m2": 9.93, "lowest_plasma_frequency_eV": 5.74, "highest_plasma_frequency_eV": 7.75, "resistivity_times_mean_free_path_along_best_axis_1e-16_ohm_m2": 7.83, "resistivity_times_mean_free_path_along_worst_axis_1e-16_ohm_m2": 13.1}, "structure": {"cell": {"a": 4.905, "b": 8.52, "c": 7.421}, "sites": [["Mg", "8f", 0, 0.1585, 0.4108], ["Cu", "4a", 0, 0, 0], ["Cu", "8e", 0.25, 0.4013, 0.25]], "relaxed_in": "r²SCAN", "starting_structure": "a calculated one from the Alexandria database"}, "ground_state": {"method": "r²SCAN", "program": "dft", "energy_above_hull_meV_per_atom": 80, "magnetic_order": "none"}, "notes_on_the_results": {"notes": ["The plasma frequency is 7.75 eV along c, 6.44 along a and 5.74 along b, with a root mean square of 6.69. On their own k-mesh, these sums have 0.36 states per eV and atom at the Fermi level.", "The resistivity times λ is 7.83 × 10⁻¹⁶ Ω m² along c, 10.2 along a and 13.1 along b, with a harmonic mean of 9.93."]}, "run_times": {"this_property": ["r²SCAN single point with band energies, 8 runs (10 atoms, 320 k-points): from 8 s (bands at 90 k-points) to 26 s (bands at 812 k-points) on 16 vCPUs, summing to 2.0 min.", "BoltzTraP2, band interpolation and Boltzmann transport, 4 runs (10 atoms, 7 bands): from 16 s (594 irreducible k-points) to 30 s (1,624 irreducible k-points) on 4 vCPUs (Intel Xeon), summing to 84 s.", "Together these used 37 vCPU-minutes."]}}